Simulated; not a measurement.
{"formula": "Ag2HgSnSe4", "space_group": "Pmn2_1", "property": "Seebeck coefficient against doping and temperature", "of": {"carriers": "electrons"}, "method": {"name": "Boltzmann equation at a constant relaxation time, on HSE06's bands with spin–orbit coupling, as our own script fitted them to its levels and r²SCAN's", "program": "The DFT code and BoltzTraP2 26.3.1", "known_error": "In our tests on five undoped semimetals at 300 K, it had the wrong sign in two, and missed the measured coefficients by 8 to 79 μV/K, while it gave another, Fe₂VAl, a false gap of about 1 eV. In later tests with the DFT code on ScAs and WSi₂, whose bands overlap by over 1 eV, it had the right signs, and missed their small coefficients by up to 7 μV/K. In our tests on 16 doped crystals with gaps under 1 eV in r²SCAN, it missed 66 measured coefficients by 20 μV/K in the median, and nine in ten by under 70."}, "notes": ["BoltzTraP2 interpolated the bands from 128 k-points that symmetry leaves distinct, and misses further points near the edges by about 6 meV.", "The undoped values hang on the gap, and the coefficient above all on the assumption that electrons and holes have the same relaxation time. At 300 K they hold only for a perfect crystal, since a real one's defects can outnumber so few carriers.", "Each mass is that of one parabolic band with as many electrons and the same conductivity or Seebeck coefficient. Those are of the electrons alone, and count the undoped crystal's own among them.", "The values without an axis are for grains of all orientations side by side.", "While one sign of carrier conducts, the coefficient depends on how the relaxation time changes with energy, and not on its length. The second set of values has scattering in proportion to the density of states, which in doped crystals missed measurements by more, nearly always falling short, and sometimes had the wrong sign.", "The highest power factor is sought among the dopings of 10¹⁷ to 10²¹ per cm³ that give the coefficient the carriers' own sign, and leave the Fermi level within 0.5 eV of the gap.", "Doping only moves the Fermi level in the static crystal's bands, which is crude at 10²¹ per cm³. Phonon drag and polarons are left out, and whether the crystal can be so doped or so heated isn't calculated.", "The remaining notes are on the crystal's structure and ground state.", "r²SCAN+rVV10 puts Cu's and Ag's filled d levels too high, so such a compound's gap is typically 0.6 to 1.1 eV too narrow, and can close."], "caution": "Some of these results are doubtful; see the notes after them.", "values": {"net_doping_per_cm3": [1e+18, 1e+19, 1e+20, 1e+21], "seebeck_coefficient_microvolt_per_K": {"300 K": [-154, -58, null, null], "600 K": [-246, -107, null, null], "900 K": [-221, -149, null, null]}, "seebeck_coefficient_with_scattering_by_density_of_states_microvolt_per_K": {"300 K": [-102, -23, null, null], "600 K": [-177, -45, null, null], "900 K": [-189, -74, null, null]}, "seebeck_coefficient_by_axis_microvolt_per_K": {"a": {"300 K": [-140, -57, null, null], "600 K": [-230, -104, null, null], "900 K": [-185, -144, null, null]}, "b": {"300 K": [-167, -58, null, null], "600 K": [-259, -110, null, null], "900 K": [-250, -153, null, null]}, "c": {"300 K": [-161, -59, null, null], "600 K": [-254, -109, null, null], "900 K": [-238, -151, null, null]}}, "conductivity_over_relaxation_time_1e18_per_ohm_m_s": {"300 K": [0.38, 2.5, null, null], "600 K": [0.31, 2.4, null, null], "900 K": [0.47, 2.2, null, null]}, "conductivity_over_relaxation_time_by_axis_1e18_per_ohm_m_s": {"a": {"300 K": [0.49, 2.6, null, null], "600 K": [0.37, 2.5, null, null], "900 K": [0.55, 2.4, null, null]}, "b": {"300 K": [0.31, 2.4, null, null], "600 K": [0.28, 2.3, null, null], "900 K": [0.43, 2.1, null, null]}, "c": {"300 K": [0.34, 2.5, null, null], "600 K": [0.29, 2.3, null, null], "900 K": [0.45, 2.2, null, null]}}, "undoped_seebeck_coefficient_microvolt_per_K": {"300 K": -490, "600 K": -271, "900 K": -195}, "undoped_seebeck_coefficient_with_scattering_by_density_of_states_microvolt_per_K": {"300 K": -695, "600 K": -336, "900 K": -219}, "undoped_seebeck_coefficient_by_axis_microvolt_per_K": {"a": {"300 K": -344, "600 K": -190, "900 K": -135}, "b": {"300 K": -637, "600 K": -340, "900 K": -246}, "c": {"300 K": -635, "600 K": -327, "900 K": -225}}, "undoped_conductivity_over_relaxation_time_1e18_per_ohm_m_s": {"300 K": 0.00033, "600 K": 0.051, "900 K": 0.34}, "undoped_conductivity_over_relaxation_time_by_axis_1e18_per_ohm_m_s": {"a": {"300 K": 0.0005, "600 K": 0.067, "900 K": 0.41}, "b": {"300 K": 0.00024, "600 K": 0.042, "900 K": 0.3}, "c": {"300 K": 0.00026, "600 K": 0.045, "900 K": 0.32}}, "undoped_carriers_of_each_sign_per_cm3": {"300 K": 690000000000000.0, "600 K": 1.4e+17, "900 K": 1.2e+18}, "fermi_level_above_the_conduction_band_bottom_eV": {"300 K": [0.04, 0.19, null, null], "600 K": [-0.01, 0.17, null, null], "900 K": [-0.04, 0.14, null, null]}, "conductivity_mass_in_electron_masses": {"300 K": [0.074, 0.11, null, null], "600 K": [0.091, 0.12, null, null], "900 K": [0.11, 0.13, null, null]}, "seebeck_mass_in_electron_masses": {"300 K": [0.063, 0.092, null, null], "600 K": [0.073, 0.091, null, null], "900 K": [0.084, 0.095, null, null]}, "highest_power_factor_over_relaxation_time_1e10_W_per_m_K2_s": {"300 K": 0.89, "600 K": 2.7, "900 K": 5.1}, "doping_at_that_power_factor_per_cm3": {"300 K": 1e+18, "600 K": 9e+18, "900 K": 2e+19}, "seebeck_coefficient_at_that_power_factor_microvolt_per_K": {"300 K": -154, "600 K": -111, "900 K": -125}, "gap_of_these_bands_eV": 0.41}, "structure": {"cell": {"a": 8.386, "b": 7.45, "c": 7.073}, "sites": [["Ag", "4b", 0.2438, 0.1794, 0], ["Hg", "2a", 0, 0.3518, 0.4695], ["Sn", "2a", 0, 0.6678, 0.9791], ["Se", "2a", 0, 0.3489, 0.8529], ["Se", "2a", 0, 0.6828, 0.3408], ["Se", "4b", 0.2554, 0.1562, 0.3665]], "relaxed_in": "r²SCAN+rVV10", "starting_structure": "a measured one from the Crystallography Open Database"}, "ground_state": {"method": "r²SCAN+rVV10", "program": "dft", "energy_above_hull_meV_per_atom": 14, "magnetic_order": "none"}, "notes_on_the_results": {"notes": ["The bands are r²SCAN's, corrected by a fit to HSE06's own levels at 47 k-points. Near the edges the fit misses a point that is left out of it by about 14 meV, on average.", "The bands have a gap of 0.41 eV, against a gap of 0.01 eV in r²SCAN with spin–orbit coupling. HSE06 was made self-consistent on a thin k-mesh, which can widen a narrow gap by about 0.05 eV.", "Within 0.3 eV of their bottom, the conduction bands have minima at Γ (one valley). Near the valence band's top the fit misses one of HSE06's own levels by 48 meV.", "If the real crystal has a gap, even HSE06 may leave it too narrow or closed, since the structure was relaxed without one, which can move the bonds that set it.", "The undoped crystal's own electrons and holes change the coefficient by 10 μV/K or more up to 10¹⁸ per cm³ at 900 K, and the second set's often at heavier doping and lower temperature too. Those values hang on the gap, and on giving electrons and holes the same relaxation time.", "A null Seebeck coefficient at one doping is where the Fermi level would lie over 0.5 eV beyond the gap, which wasn't calculated."]}, "run_times": {"this_property": ["r²SCAN single point, 2 runs (16 atoms): 23 s (24 k-points) and 72 s (200 k-points) on 4 vCPUs (Intel Xeon).", "r²SCAN single point with band energies (16 atoms, 120 k-points, bands at 127 k-points): 4 s on one H100 GPU.", "r²SCAN single point with band energies, 2 runs (16 atoms, 120 k-points): 14 s (bands at 20 k-points) and 31 s (bands at 18 k-points) on 16 vCPUs.", "r²SCAN+SOC single point with band energies, 9 runs (16 atoms, 120 k-points): from 74 s (bands at 8 k-points) to 4.5 min (bands at 38 k-points) on 16 vCPUs, summing to 17 min.", "Gaussian-process model of a hybrid's correction to the bands, 4 runs: 2 s each on 4 vCPUs, summing to 8 s.", "HSE06+SOC single point with band energies, 7 runs (16 atoms, 8 k-points, bands at 6 k-points, light settings): 3.7 to 5.3 min each on 32 vCPUs (AMD EPYC), summing to 31 min.", "BoltzTraP2, band interpolation and Boltzmann transport (16 atoms, 16 bands, 128 irreducible k-points): 7 s on 4 vCPUs (Intel Xeon).", "BoltzTraP2, band interpolation and search for valleys (16 atoms, 16 bands, 128 irreducible k-points): 5 s on 4 vCPUs (Intel Xeon).", "Together these used 21 vCPU-hours and 4 s of an H100."]}}